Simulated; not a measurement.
{"formula": "ScPdGa3", "space_group": "Pm-3m", "property": "relaxed structure and formation energy", "method": {"name": "r²SCAN", "program": "dft", "known_error": "On alloys and other crystals with few anions or none in our tests, it missed measured formation enthalpies by 0.05 eV per atom and volumes by 1.5% on average. Its competing phases and elements may have used any of our builds. Put on one zero, their energies agreed within 0.13 meV per atom in nine of ten, but about one magnetic run in fifty ended in another state."}, "notes": ["A learned potential took the relaxation's first steps, and DFT finished it. No distortion of lower symmetry was looked for, except any that an order of spins or orbitals brings, so the crystal may be unstable against one.", "The hull is built from a list of measured and predicted phases of these elements, in the same method. Most of those were relaxed by a learned potential and then loosely by DFT, which in a few left the potential's cell as it was.", "In our tests the cohesive energies of 22 transition metals missed by 0.4 eV per atom on average, and a compound carries its elements' errors in proportion.", "The states at the Fermi level are averaged over about 0.1 eV.", "A label such as Ga1 counts that element's sites, in the structure's order.", "The formation energy is relative to hcp Sc (ferromagnetic in r²SCAN, unlike the real metal; the moments lower that metal by about 40 meV per Sc atom), fcc Pd (ferromagnetic in r²SCAN, unlike the real metal; the moments lower that metal by about 10 meV per Pd atom) and α-Ga.", "Our list of phases has no other structure of this formula, so none was compared."], "values": {"formation_energy_eV_per_atom": -0.632, "energy_above_hull_meV_per_atom": 27, "cohesive_energy_eV_per_atom": 3.96, "band_gap_eV": 0.0, "states_at_fermi_level_per_eV_per_atom": 0.41, "unenhanced_sommerfeld_coefficient_mJ_per_K2_per_mol_of_atoms": 0.96, "density_g_per_cm3": 7.23, "volume_Å3_per_atom": 16.56, "magnetic_order": "none", "dimensions_of_bonding": 3, "is_polar": false, "nearest_neighbours_Å": {"Pd–Ga": 2.63, "Ga–Ga": 2.76, "Sc–Ga": 2.85}, "neighbours": {"Sc": "10 Ga (8 at 2.85 and 2 at 3.14 Å) and 4 Pd at 3.14 Å", "Pd": "8 Ga at 2.63 Å and 4 Sc at 3.14 Å [cuboctahedron]", "Ga1": "8 Ga at 3.06 Å and 6 Sc at 3.14 Å", "Ga2": "3 Pd at 2.63 Å, 4 Ga (3 at 2.76 and 1 at 3.06 Å) and 3 Sc at 2.85 Å"}, "lowest_mixture_of_other_formulas": [{"formula": "Sc3PdGa5", "space_group": "P-62m", "share_of_atoms": 0.45, "formation_energy_eV_per_atom": -0.79, "structure_is_by_analogy": true}, {"formula": "ScPdGa5", "space_group": "P4/mmm", "share_of_atoms": 0.35, "formation_energy_eV_per_atom": -0.491, "structure_is_by_analogy": true}, {"formula": "PdGa", "space_group": "P2_13", "share_of_atoms": 0.2, "formation_energy_eV_per_atom": -0.656, "structure_is_from": "the Materials Project"}], "energy_above_that_mixture_meV_per_atom": 27}, "structure": {"cell": {"a": 6.286}, "sites": [["Sc", "3c", 0, 0.5, 0.5], ["Pd", "3d", 0.5, 0, 0], ["Ga", "1b", 0.5, 0.5, 0.5], ["Ga", "8g", 0.2193, 0.2193, 0.2193]], "relaxed_in": "r²SCAN", "before_relaxation": {"source": "a calculated one, made by putting other elements into a structure from the Materials Project or the Crystallography Open Database and relaxing it with the learned potential PET-OMat", "space_group": "Pm-3m", "cell": {"a": 6.36}, "sites": [["Sc", "3c", 0, 0.5, 0.5], ["Pd", "3d", 0.5, 0, 0], ["Ga", "1b", 0.5, 0.5, 0.5], ["Ga", "8g", 0.2217, 0.2217, 0.2217]]}}, "notes_on_the_results": {"notes": ["No lower state came from starting with parallel or opposed spins."]}, "run_times": {"relaxation_and_ground_state": ["The learned potential PET-MAD, first guess at the structure, which DFT may not use (15 atoms): 13 s on 4 vCPUs (AMD EPYC).", "r²SCAN single point, 7 runs (15 atoms): from 9 s (128 k-points, light settings) to 21 s (128 k-points, spin-polarised, light settings) on 4 vCPUs (AMD EPYC), summing to 1.9 min.", "r²SCAN single point, 2 runs (30 atoms, spin-polarised, light settings): 16 s (4×4×4 k-mesh) and 30 s (64 k-points) on 16 vCPUs (AMD EPYC).", "r²SCAN relaxation (15 atoms, 256 k-points, 4 steps): 7 s on 16 vCPUs (AMD EPYC).", "r²SCAN single point with band energies (15 atoms, 256 k-points, bands at 44 k-points): 9 s on 16 vCPUs (AMD EPYC).", "Together these used 25 vCPU-minutes."]}}